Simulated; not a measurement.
{"material": "amorphous Hf₀.₆Tb₀.₄O₁.₈ on monolayer WSe₂", "family": "amorphous insulators on monolayer channels", "design": {"channel": "WSe2", "host": "Hf", "guest": "Tb", "share": 0.4, "nitrogen": 0}, "what": "one periodic stack of amorphous Hf₀.₆Tb₀.₄O₁.₈ and monolayer WSe₂, with two interfaces", "formula": "Hf24Tb16W12H8O76Se24", "method": "A stack is periodic, with one perfect trigonal prismatic sheet of 12 formula units between the two faces of a film of the insulator. The film was melted and quenched alone by the learned potential PET-MAD, with every mass set to 25 u, and four hydrogens on each face, which extra anions balance (two H₂O in an oxide). Restraints kept it within 21 Å, the anions apart, and each hydrogen on an anion near its face. That potential, with D3's dispersion, laid the sheet on the film and set the stack's height. Then r²SCAN+rVV10 relaxed its atoms for up to about eight steps at Γ, and r²SCAN at one other k-point lined up the sheet and the film's middle by the potentials at their atoms. The insulator's edges are medians over 6 cells of the glass alone, which PET-MAD quenched and r²SCAN relaxed. They are from PBE0 with 1/ε∞ of exact exchange, in one snapshot of PET-MAD's zero-point and 300 K vibrations. The sheet is cut from the 2H crystal, as r²SCAN+rVV10 relaxes that. Its edges are the free sheet's in HSE06, each moved as spin–orbit coupling moves r²SCAN's. The code is our DFT code, but for the crystal, the spin–orbit shifts and the glass's ε∞, which are VASP's.", "check_against_measurements": {"summary": "This method failed its check, against 20 barriers for holes by photoemission on MoS₂ and WS₂ of one or more layers. A change of insulator was 1.31 eV off (root mean square), where 0.5 was allowed and predicting no change gives 1.28. The values were 1.0 eV off, and the worst, one each of TiO₂ and ZnO, 2.5 eV. Three changes of channel on silica were 0.95 eV off, against 0.57. Six conduction edges by internal photoemission were from 0.4 eV too low to 1.4 eV too high. These figures are from before hydrogen was tethered to the anions in the melt. The channel's gap, which the barrier for electrons subtracts, is unchecked, as are the density, the permittivity and the bonds.", "properties": {}}, "known_limit": "Where our DFT code holds a lanthanide's 4f shell in the core, it uses pslibrary's PAW files with an added f projector. That projector was set by agreement with VASP, so a repeat in VASP isn't wholly independent.", "caveats": ["The barriers rest on the dipoles of the film's faces, which the potential and the assumed amount of hydrogen set, and the standard errors leave that out. The potential feels no long-range field, and nothing keeps a film unpolarised. So a stack's barriers are for the film's middle, between faces whose own can differ by 2 eV. An insulator that is grown on a sheet may meet it quite differently, and its screening of the sheet's gap isn't included.", "A stack has a gap if r²SCAN gives it over 0.3 eV at its one k-point. The others are averaged in, and the mean is unsound if they are the majority.", "The learned potential treated Tb as Y. DFT has Tb with its 4f shell in the core, so the edges leave out any 4f levels.", "By our own rule, a cell is partly crystallised if its cations' strongest Bragg peak is over half a perfect crystal's. Glassy ones have 0.15 to 0.4 of it, and some lie between.", "The hybrid's gaps of these glasses can miss those of real films by about 2 eV either way. Silica's is 9.9 eV against a measured 8.9 (Afanas'ev and Stesmans, 2000).", "The quick quench leaves defects in some films, such as molecules of water, or silicon with under four anions."], "this_stack": {"electron_barrier_ev": 2.205, "hole_barrier_ev": 2.048, "r2scan_gap_at_one_k_point_ev": 2.255}, "mean_of_all_stacks": {"electron_barrier_ev": 2.242, "hole_barrier_ev": 2.011, "percent_with_a_gap": 100.0}, "partly_crystallised": false, "strongest_bragg_peak_of_the_cations": 0.195, "closest_pair_across_without_hydrogen": {"atoms": "Se–O", "angstrom": 2.94}, "hydrogens_on_no_anion": 0, "oxygens_with_two_or_more_hydrogens": 0, "quench_ps": 14.4, "structure_from_learned_potential": {"lattice_angstrom": [[11.424, 0.0, 0.0], [-5.712, 9.894, 0.0], [0.0, 0.0, 23.866]], "sites_fractional": [["W", 0.1597, 0.6476, 0.0524], ["Se", 0.826, 0.3151, 0.9822], ["Se", 0.8268, 0.314, 0.1218], ["W", 0.3275, 0.9809, 0.0515], ["Se", 0.9933, 0.6477, 0.9827], ["Se", 0.9936, 0.6483, 0.1223], ["W", 0.1597, 0.1471, 0.051], ["Se", 0.8259, 0.8133, 0.9832], ["Se", 0.8286, 0.8164, 0.1227], ["W", 0.3257, 0.48, 0.0531], ["Se", 0.9916, 0.1467, 0.9817], ["Se", 0.994, 0.1489, 0.1206], ["W", 0.4935, 0.8159, 0.0533], ["Se", 0.1615, 0.4819, 0.9824], ["Se", 0.1588, 0.4805, 0.1213], ["W", 0.4939, 0.314, 0.0524], ["Se", 0.1601, 0.9798, 0.9821], ["Se", 0.1612, 0.9821, 0.1208], ["W", 0.6623, 0.6481, 0.054], ["Se", 0.3285, 0.3158, 0.9828], ["Se", 0.3245, 0.3113, 0.121], ["W", 0.8256, 0.9805, 0.0523], ["Se", 0.4955, 0.6484, 0.9864], ["Se", 0.4928, 0.6475, 0.1228], ["W", 0.6599, 0.1478, 0.0521], ["Se", 0.327, 0.8128, 0.9824], ["Se", 0.3258, 0.8149, 0.1222], ["W", 0.827, 0.4811, 0.0526], ["Se", 0.494, 0.1483, 0.982], ["Se", 0.4928, 0.1469, 0.1218], ["W", 0.9933, 0.8143, 0.0524], ["Se", 0.6608, 0.4822, 0.9833], ["Se", 0.6597, 0.4796, 0.1228], ["W", 0.9927, 0.315, 0.0514], ["Se", 0.6589, 0.9802, 0.9827], ["Se", 0.6607, 0.9824, 0.1225], ["Hf", 0.6537, 0.2984, 0.4968], ["O", 0.5821, 0.1012, 0.4628], ["O", 0.928, 0.2927, 0.3528], ["Hf", 0.0546, 0.237, 0.387], ["Hf", 0.4115, 0.9035, 0.4637], ["Tb", 0.9755, 0.0784, 0.829], ["Hf", 0.744, 0.173, 0.3966], ["O", 0.2108, 0.8103, 0.438], ["Tb", 0.88, 0.7635, 0.7815], ["Tb", 0.2027, 0.7097, 0.5603], ["O", 0.0524, 0.5259, 0.6081], ["Hf", 0.3801, 0.7191, 0.6833], ["O", 0.4407, 0.4621, 0.4448], ["O", 0.4546, 0.6333, 0.8603], ["O", 0.318, 0.3886, 0.544], ["O", 0.4126, 0.95, 0.3759], ["Tb", 0.8434, 0.4531, 0.6096], ["O", 0.1574, 0.2739, 0.4589], ["Tb", 0.9633, 0.5586, 0.4567], ["O", 0.8094, 0.3454, 0.4432], ["O", 0.0337, 0.8036, 0.2869], ["O", 0.8203, 0.8377, 0.701], ["O", 0.1859, 0.1933, 0.8574], ["O", 0.4548, 0.3353, 0.7753], ["Hf", 0.4826, 0.0553, 0.789], ["O", 0.7662, 0.7829, 0.3571], ["O", 0.1779, 0.0117, 0.6582], ["Hf", 0.5845, 0.4954, 0.3842], ["O", 0.3185, 0.5756, 0.62], ["Tb", 0.3587, 0.749, 0.8294], ["O", 0.4207, 0.4438, 0.2316], ["O", 0.2677, 0.7957, 0.6464], ["Tb", 0.6011, 0.8033, 0.5569], ["O", 0.5179, 0.0407, 0.6173], ["O", 0.3647, 0.8574, 0.7473], ["O", 0.9349, 0.2541, 0.8093], ["Hf", 0.4465, 0.16, 0.3674], ["O", 0.4102, 0.7363, 0.4261], ["O", 0.0245, 0.0057, 0.2382], ["O", 0.0475, 0.0926, 0.7443], ["O", 0.4827, 0.5834, 0.3421], ["O", 0.1788, 0.2229, 0.3253], ["O", 0.9954, 0.8965, 0.8538], ["O", 0.0147, 0.7434, 0.5147], ["O", 0.6402, 0.0262, 0.7688], ["Hf", 0.0948, 0.0195, 0.315], ["Hf", 0.3339, 0.4149, 0.3059], ["Tb", 0.2738, 0.2127, 0.7311], ["O", 0.2493, 0.3818, 0.7941], ["O", 0.6992, 0.5762, 0.7784], ["Tb", 0.9805, 0.0364, 0.6612], ["Tb", 0.6223, 0.3875, 0.721], ["Hf", 0.1391, 0.9373, 0.4749], ["O", 0.5498, 0.3206, 0.4288], ["O", 0.9475, 0.9238, 0.4791], ["O", 0.4311, 0.9562, 0.8569], ["O", 0.6527, 0.2494, 0.7791], ["Hf", 0.4085, 0.4355, 0.6187], ["Tb", 0.4822, 0.7839, 0.3467], ["O", 0.2673, 0.7144, 0.3139], ["O", 0.7864, 0.8969, 0.803], ["Hf", 0.2116, 0.8343, 0.3537], ["O", 0.7413, 0.2815, 0.6727], ["Hf", 0.3466, 0.2765, 0.4834], ["O", 0.7733, 0.5548, 0.663], ["O", 0.8852, 0.129, 0.4446], ["O", 0.0103, 0.2255, 0.6073], ["O", 0.1835, 0.0984, 0.5303], ["O", 0.797, 0.6192, 0.4292], ["O", 0.412, 0.7817, 0.5281], ["O", 0.9619, 0.0399, 0.3635], ["O", 0.7235, 0.5299, 0.3235], ["O", 0.7528, 0.2655, 0.5603], ["O", 0.1933, 0.445, 0.2571], ["Tb", 0.9961, 0.1325, 0.5232], ["O", 0.9873, 0.3654, 0.7121], ["Hf", 0.8169, 0.7111, 0.5135], ["O", 0.0616, 0.8815, 0.3849], ["O", 0.6903, 0.7729, 0.4785], ["O", 0.4958, 0.7327, 0.7577], ["Hf", 0.211, 0.8827, 0.7082], ["Tb", 0.0877, 0.5041, 0.3195], ["O", 0.4433, 0.2861, 0.6524], ["Hf", 0.1088, 0.4361, 0.7841], ["Hf", 0.7092, 0.1171, 0.6151], ["O", 0.2282, 0.5566, 0.7205], ["O", 0.2989, 0.1045, 0.432], ["Tb", 0.3609, 0.0924, 0.5964], ["Hf", 0.8766, 0.692, 0.3509], ["O", 0.2029, 0.4467, 0.3716], ["Tb", 0.4925, 0.5374, 0.7863], ["O", 0.5822, 0.8077, 0.6544], ["O", 0.2951, 0.9352, 0.5262], ["O", 0.0175, 0.6231, 0.3667], ["O", 0.1284, 0.5494, 0.4942], ["Hf", 0.7035, 0.6765, 0.6498], ["Tb", 0.2959, 0.5295, 0.4636], ["Hf", 0.7982, 0.2175, 0.7444], ["O", 0.2378, 0.3315, 0.667], ["O", 0.4464, 0.3314, 0.3365], ["O", 0.8303, 0.8034, 0.5871], ["Hf", 0.1206, 0.4132, 0.647], ["O", 0.4768, 0.2572, 0.5359], ["O", 0.6683, 0.9637, 0.3839], ["O", 0.3199, 0.0528, 0.7561], ["O", 0.0453, 0.76, 0.7418], ["O", 0.5835, 0.5994, 0.5802], ["O", 0.5258, 0.5455, 0.6895], ["O", 0.1559, 0.585, 0.8336], ["O", 0.7777, 0.5061, 0.528], ["Hf", 0.6811, 0.8895, 0.7361], ["O", 0.625, 0.1925, 0.3437], ["Hf", 0.8028, 0.916, 0.4172], ["O", 0.2787, 0.0302, 0.3171], ["O", 0.7979, 0.073, 0.6876], ["O", 0.7628, 0.0139, 0.5628], ["H", 0.0269, 0.8002, 0.2466], ["H", 0.507, 0.4479, 0.2313], ["H", 0.0146, 0.0756, 0.2204], ["H", 0.2109, 0.4603, 0.2174], ["H", 0.2337, 0.3122, 0.8267], ["H", 0.0835, 0.915, 0.8655], ["H", 0.2473, 0.198, 0.8859], ["H", 0.444, 0.6019, 0.8984]]}, "structure_after_r2scan": {"lattice_angstrom": [[11.424, 0.0, 0.0], [-5.712, 9.894, 0.0], [0.0, 0.0, 23.866]], "sites_fractional": [["W", 0.1702, 0.6177, 0.0465], ["Se", 0.8356, 0.2849, 0.9761], ["Se", 0.8373, 0.2837, 0.1167], ["W", 0.337, 0.9508, 0.0464], ["Se", 0.0027, 0.6173, 0.9768], ["Se", 0.004, 0.6181, 0.1169], ["W", 0.1704, 0.1172, 0.0459], ["Se", 0.8348, 0.7816, 0.9775], ["Se", 0.8391, 0.7866, 0.1181], ["W", 0.3367, 0.4495, 0.0482], ["Se", 0.0015, 0.1162, 0.976], ["Se", 0.0033, 0.1185, 0.115], ["W", 0.5036, 0.7847, 0.0475], ["Se", 0.172, 0.4516, 0.9765], ["Se", 0.1683, 0.4501, 0.1161], ["W", 0.5033, 0.284, 0.048], ["Se", 0.1705, 0.9501, 0.9763], ["Se", 0.1709, 0.9519, 0.1165], ["W", 0.6722, 0.6174, 0.0494], ["Se", 0.339, 0.2857, 0.9774], ["Se", 0.3343, 0.2812, 0.1175], ["W", 0.8351, 0.9494, 0.0466], ["Se", 0.5071, 0.6169, 0.9807], ["Se", 0.503, 0.6179, 0.1184], ["W", 0.6703, 0.1177, 0.0467], ["Se", 0.3372, 0.7836, 0.9766], ["Se", 0.336, 0.7842, 0.1168], ["W", 0.8366, 0.4505, 0.0473], ["Se", 0.5039, 0.1192, 0.977], ["Se", 0.5031, 0.1161, 0.1171], ["W", 0.0034, 0.7848, 0.0469], ["Se", 0.6698, 0.4514, 0.9781], ["Se", 0.6704, 0.4492, 0.1186], ["W", 0.0026, 0.2847, 0.0456], ["Se", 0.6688, 0.9501, 0.9765], ["Se", 0.6703, 0.9513, 0.1171], ["Hf", 0.6535, 0.3087, 0.4986], ["O", 0.5807, 0.1124, 0.4629], ["O", 0.9285, 0.304, 0.3533], ["Hf", 0.0558, 0.2496, 0.388], ["Hf", 0.4113, 0.9134, 0.4638], ["Tb", 0.9668, 0.0823, 0.8319], ["Hf", 0.7458, 0.1864, 0.3974], ["O", 0.2105, 0.8178, 0.4388], ["Tb", 0.8743, 0.7688, 0.7832], ["Tb", 0.2002, 0.7189, 0.5609], ["O", 0.0494, 0.5387, 0.6114], ["Hf", 0.3753, 0.7276, 0.6862], ["O", 0.4456, 0.4759, 0.4487], ["O", 0.4364, 0.6397, 0.8643], ["O", 0.3102, 0.3888, 0.5478], ["O", 0.4128, 0.9612, 0.3772], ["Tb", 0.8393, 0.465, 0.6119], ["O", 0.1624, 0.2852, 0.4588], ["Tb", 0.9645, 0.5693, 0.4566], ["O", 0.8078, 0.3568, 0.4442], ["O", 0.0329, 0.817, 0.288], ["O", 0.8123, 0.8426, 0.7033], ["O", 0.1874, 0.1865, 0.8494], ["O", 0.4455, 0.3433, 0.7801], ["Hf", 0.4775, 0.0636, 0.79], ["O", 0.7657, 0.7956, 0.3598], ["O", 0.1673, 0.0173, 0.6584], ["Hf", 0.5847, 0.5069, 0.3859], ["O", 0.3106, 0.5824, 0.6241], ["Tb", 0.3439, 0.7559, 0.8302], ["O", 0.4128, 0.4354, 0.2308], ["O", 0.267, 0.8072, 0.6473], ["Tb", 0.5996, 0.8143, 0.5595], ["O", 0.5217, 0.048, 0.6141], ["O", 0.3622, 0.8687, 0.7478], ["O", 0.9288, 0.26, 0.8116], ["Hf", 0.4479, 0.1707, 0.3698], ["O", 0.4129, 0.7496, 0.4247], ["O", 0.031, 0.0205, 0.239], ["O", 0.0323, 0.0919, 0.7463], ["O", 0.4821, 0.5928, 0.343], ["O", 0.1789, 0.2347, 0.3267], ["O", 0.9871, 0.8987, 0.8572], ["O", 0.0167, 0.7536, 0.516], ["O", 0.6362, 0.0346, 0.7728], ["Hf", 0.0967, 0.0321, 0.3169], ["Hf", 0.3352, 0.4237, 0.3066], ["Tb", 0.2608, 0.219, 0.7366], ["O", 0.24, 0.3914, 0.8], ["O", 0.692, 0.5804, 0.7828], ["Tb", 0.9702, 0.0387, 0.6609], ["Tb", 0.6114, 0.3937, 0.7235], ["Hf", 0.1403, 0.9482, 0.4759], ["O", 0.5505, 0.3322, 0.4302], ["O", 0.9492, 0.9352, 0.4809], ["O", 0.4142, 0.965, 0.8577], ["O", 0.6472, 0.2576, 0.781], ["Hf", 0.3982, 0.4418, 0.6227], ["Tb", 0.4875, 0.7978, 0.345], ["O", 0.2695, 0.727, 0.3145], ["O", 0.7786, 0.9, 0.8056], ["Hf", 0.2127, 0.8455, 0.3543], ["O", 0.7368, 0.2888, 0.6742], ["Hf", 0.3482, 0.2883, 0.4854], ["O", 0.7651, 0.5632, 0.6665], ["O", 0.8884, 0.1435, 0.4464], ["O", 0.0043, 0.2404, 0.6105], ["O", 0.1835, 0.1068, 0.5322], ["O", 0.7987, 0.6327, 0.4305], ["O", 0.4074, 0.7835, 0.5266], ["O", 0.9638, 0.0516, 0.3659], ["O", 0.7231, 0.5426, 0.325], ["O", 0.7546, 0.2773, 0.561], ["O", 0.1971, 0.4565, 0.2568], ["Tb", 0.0048, 0.1519, 0.5252], ["O", 0.9806, 0.3794, 0.716], ["Hf", 0.8201, 0.7244, 0.5141], ["O", 0.063, 0.8926, 0.3864], ["O", 0.6914, 0.7862, 0.4807], ["O", 0.4911, 0.7437, 0.7609], ["Hf", 0.2078, 0.8934, 0.7077], ["Tb", 0.0881, 0.5151, 0.3181], ["O", 0.4361, 0.2943, 0.6547], ["Hf", 0.0993, 0.4446, 0.7885], ["Hf", 0.7137, 0.1303, 0.6163], ["O", 0.2256, 0.5693, 0.7267], ["O", 0.3001, 0.1151, 0.4342], ["Tb", 0.358, 0.1006, 0.5979], ["Hf", 0.8763, 0.7048, 0.3518], ["O", 0.2036, 0.4594, 0.3722], ["Tb", 0.4876, 0.548, 0.7905], ["O", 0.5773, 0.8141, 0.6575], ["O", 0.2965, 0.9451, 0.5267], ["O", 0.0183, 0.6354, 0.3664], ["O", 0.1259, 0.5541, 0.4958], ["Hf", 0.6935, 0.6827, 0.6522], ["Tb", 0.3001, 0.5465, 0.4632], ["Hf", 0.7923, 0.2263, 0.7468], ["O", 0.2291, 0.3409, 0.6721], ["O", 0.4458, 0.3417, 0.3387], ["O", 0.8227, 0.8058, 0.5892], ["Hf", 0.1133, 0.4243, 0.6514], ["O", 0.4764, 0.2654, 0.5376], ["O", 0.6704, 0.9777, 0.3854], ["O", 0.324, 0.0673, 0.7514], ["O", 0.0457, 0.7721, 0.7437], ["O", 0.5695, 0.6067, 0.5842], ["O", 0.5186, 0.5515, 0.6939], ["O", 0.14, 0.5907, 0.8385], ["O", 0.7747, 0.5168, 0.529], ["Hf", 0.6755, 0.8982, 0.7389], ["O", 0.6255, 0.2038, 0.3444], ["Hf", 0.8042, 0.9306, 0.4195], ["O", 0.2799, 0.0428, 0.3194], ["O", 0.7926, 0.0815, 0.6907], ["O", 0.7719, 0.0241, 0.5675], ["H", 0.0269, 0.8165, 0.2477], ["H", 0.4967, 0.4344, 0.2306], ["H", 0.0264, 0.0946, 0.2222], ["H", 0.2157, 0.4617, 0.2172], ["H", 0.229, 0.3174, 0.8287], ["H", 0.0745, 0.9126, 0.8677], ["H", 0.2534, 0.1806, 0.8722], ["H", 0.3931, 0.5813, 0.8957]]}, "definitions": "The barrier for holes is the channel's valence edge less the insulator's, and that for electrons is the insulator's conduction edge less the channel's. By our own rule, the glass's valence edge passes over one filled level for every 20 anions, which in oxides usually puts it 0.2 to 0.7 eV under the highest, and with nitrogen can put it further. Its conduction edge passes over up to as many empty levels that are spread over fewer than ten atoms.", "run_times": ["r²SCAN and HSE06 on the channel in our DFT code, 2 runs (3 to 12 atoms): 24 to 45 s each on 16 vCPUs (AMD EPYC, Intel Xeon).", "melt, quench and vibrations of the glass with PET-MAD, 6 runs (98 atoms): 1,477 to 5,778 s each on 4 vCPUs (AMD EPYC).", "r²SCAN relaxation of the glass in our DFT code, 6 runs (98 atoms): 142 to 826 s each on 16 vCPUs (AMD EPYC, Intel Xeon).", "levels of the glass in our DFT code, once with HSE06 and twice with dielectric-dependent PBE0, 6 runs (98 atoms): 425 to 675 s each on 16 vCPUs (AMD EPYC).", "melt and quench of the film with PET-MAD, 16 runs (124 atoms): 1,790 to 3,581 s each on 4 vCPUs (AMD EPYC).", "relaxation of the sheet on the film with PET-MAD and D3, 16 runs (160 atoms): 363 to 1,003 s each on 4 vCPUs (AMD EPYC).", "r²SCAN+rVV10 relaxation of the stack in our DFT code, 16 runs (160 atoms): 100 to 178 s each on 16 vCPUs (AMD EPYC, Intel Xeon)."]}